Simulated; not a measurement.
{"formula": "NbWSi", "space_group": "Pnma", "property": "relaxed structure and formation energy", "method": {"name": "r²SCAN", "program": "dft", "known_error": "On alloys and other crystals with few anions or none in our tests, it missed measured formation enthalpies by 0.05 eV per atom and volumes by 1.5% on average. Its competing phases and elements may have used any of our builds. Put on one zero, their energies agreed within 0.13 meV per atom in nine of ten, but about one magnetic run in fifty ended in another state."}, "notes": ["A learned potential took the relaxation's first steps, and DFT finished it. No distortion of lower symmetry was looked for, except any that an order of spins or orbitals brings, so the crystal may be unstable against one.", "The values with spin–orbit coupling rest on a further run, with no atom moved. All the others leave it out.", "The hull is built from a list of measured and predicted phases of these elements, in the same method. Most of those were relaxed by a learned potential and then loosely by DFT, which in a few left the potential's cell as it was.", "In our tests the cohesive energies of 22 transition metals missed by 0.4 eV per atom on average, and a compound carries its elements' errors in proportion.", "The states at the Fermi level are averaged over about 0.1 eV.", "The formation energy is relative to bcc Nb, bcc W and diamond Si.", "Our list of phases has no other structure of this formula, so none was compared."], "values": {"formation_energy_eV_per_atom": -0.437, "energy_above_hull_meV_per_atom": 26, "cohesive_energy_eV_per_atom": 6.79, "band_gap_eV": 0.0, "states_at_fermi_level_per_eV_per_atom": 0.56, "unenhanced_sommerfeld_coefficient_mJ_per_K2_per_mol_of_atoms": 1.32, "density_g_per_cm3": 10.86, "volume_Å3_per_atom": 15.53, "magnetic_order": "none", "formation_energy_with_spin_orbit_eV_per_atom": -0.429, "band_gap_with_spin_orbit_eV": 0.0, "states_at_fermi_level_with_spin_orbit_per_eV_per_atom": 0.55, "dimensions_of_bonding": 3, "is_polar": false, "nearest_neighbours_Å": {"W–Si": 2.48, "Nb–Si": 2.62}, "neighbours": {"Nb": "5 Si (2 at 2.62, 2 at 2.70 and 1 at 2.87 Å), 6 W at 2.90 to 3.27 Å and 4 Nb (2 at 3.19 and 2 at 3.42 Å)", "W": "4 Si (2 at 2.48, 1 at 2.52 and 1 at 2.67 Å), 4 W (2 at 2.71 and 2 at 3.42 Å) and 6 Nb at 2.90 to 3.27 Å", "Si": "4 W (2 at 2.48, 1 at 2.52 and 1 at 2.67 Å) and 5 Nb (2 at 2.62, 2 at 2.70 and 1 at 2.87 Å)"}, "shortest_distances_of_other_pairs_Å": {"Si–Si": 3.42}, "lowest_mixture_of_other_formulas": [{"formula": "Nb4WSi3", "space_group": "I4/mcm", "share_of_atoms": 0.444, "formation_energy_eV_per_atom": -0.634, "structure_is_from": "our own calculations"}, {"formula": "Nb2W3Si3", "space_group": "I4/m", "share_of_atoms": 0.444, "formation_energy_eV_per_atom": -0.408, "structure_is_from": "our own calculations"}, {"formula": "W", "share_of_atoms": 0.111}], "energy_above_that_mixture_meV_per_atom": 26}, "structure": {"cell": {"a": 6.757, "b": 3.42, "c": 8.065}, "sites": [["Nb", "4c", 0.0384, 0.25, 0.1637], ["W", "4c", 0.1375, 0.25, 0.5607], ["Si", "4c", 0.2549, 0.25, 0.8573]], "relaxed_in": "r²SCAN", "before_relaxation": {"source": "a calculated one from the Alexandria database", "space_group": "Pnma", "cell": {"a": 6.797, "b": 3.431, "c": 8.113}, "sites": [["Nb", "4c", 0.037, 0.25, 0.1635], ["W", "4c", 0.1375, 0.25, 0.5609], ["Si", "4c", 0.2558, 0.25, 0.8568]]}}, "notes_on_the_results": {"notes": ["The relaxed crystal is itself among the listed phases, one from Alexandria.", "No lower state came from starting with parallel or opposed spins."]}, "run_times": {"relaxation_and_ground_state": ["The learned potential PET-MAD, first guess at the structure, which DFT may not use (12 atoms): 10 s on 4 vCPUs (AMD EPYC).", "r²SCAN single point, 9 runs (12 atoms): from 8 s (192 k-points, light settings) to 27 s (168 k-points, spin-polarised, light settings) on 4 vCPUs (AMD EPYC), summing to 2.9 min.", "r²SCAN single point, 3 runs (spin-polarised, light settings): from 11 s (12 atoms, 168 k-points) to 22 s (24 atoms, 96 k-points) on 16 vCPUs (AMD EPYC), summing to 52 s.", "r²SCAN relaxation, 2 runs (12 atoms): 10 s (192 k-points, 5 steps) and 15 s (480 k-points, 4 steps) on 16 vCPUs (AMD EPYC).", "r²SCAN single point with band energies (12 atoms, 240 k-points, bands at 226 k-points): 12 s on 16 vCPUs (AMD EPYC).", "r²SCAN single point with density of states (12 atoms, 108 k-points, 864-point k-mesh for the density of states): 7 s on 16 vCPUs (Intel Xeon).", "r²SCAN+SOC single point with density of states (12 atoms, 108 k-points, 864-point k-mesh for the density of states): 29 s on 16 vCPUs (AMD EPYC).", "Together these used 45 vCPU-minutes."]}}